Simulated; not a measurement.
{"material": "amorphous Sn₄₉Zn₃₅In₁₆ oxide", "family": "amorphous oxide semiconductors", "design": {"base": "Sn", "second": "Zn", "second_percent": 35, "third": "In", "third_percent": 16, "fourth": null, "fourth_percent": 0}, "nominal_atomic_percent": {"In": 6.23, "O": 61.09, "Sn": 19.07, "Zn": 13.62}, "method": "One cell of this glass, which learned potentials quenched from the melt and DFT then relaxed. One cell's values scatter about the glass's. Springs kept the hot anions from pairing. So fast a quench leaves more disorder than a real glass has, and the composition may really crystallise or unmix. VASP then calculated the cells in r²SCAN+rVV10 at one k-point, without spin. A cell counts as relaxed if no force is over 0.15 eV/Å. A learned potential proposes how the ions follow a strain or a field, and directions in which it slides are pinned. That can leave one cell's modulus a fifth too high. The moduli are Voigt's averages, an upper bound. Neighbours are counted within 1.32 times the cation's usual distance to its three nearest anions, and their means are over the cations. The mean bond length averages each kind of bond's median. The formation energy is from the elements' crystals and molecules, whose runs had their own cutoff and k-meshes, with no correction. The electrons' responses are plain r²SCAN's. ε∞ is from our DFT code, by perturbation theory on a 3×3×3 mesh, with the cells as VASP had relaxed them. The ions' part of κ is VASP's, with Born charges from a finite field at one k-point. The spectrum is VASP's, of independent electrons on a 3×3×3 mesh, with the empty bands raised by HSE06's shift. Tauc's line is fitted where α is 30,000 to 200,000 per cm, and no gap is given where it ends well below the cells' lowest transitions. The index is at 633 nm, from our DFT code's ε∞, with that spectrum's dispersion.", "check_against_measurements": {"summary": "Against measurements on dense films and bulk glasses of oxides and oxynitrides, this method's mean error, and its root-mean-square error in a change, were: density 1% low and 5% (45 cases); Young's modulus 18% low and 21% (29 cases); index 1% high and 3% (34 cases); dielectric constant κ 3% low and 37% (76 cases); Tauc gap 13% low and 23% (31 cases, and 1 with no value). Over amorphous materials of all sorts, they were 1% high and 2% for 50 bond lengths, and 1% high and 13% for 53 coordination numbers. No formation energy or thermal conductivity was compared. Those cases had ε∞ from VASP's finite field at one k-point, so the index and κ with our DFT code's ε∞ haven't been compared with measurements.", "properties": {"density": {"bar": "met", "least_change_taken_as_resolved": "12%"}, "Young's modulus": {"bar": "missed, with an error in a change of 21% (23% among films), against a bar of 11% and 64% for predicting no change", "least_change_taken_as_resolved": "26%"}, "refractive index": {"bar": "missed, with an error in a change of 4.1% among films, against a bar of 3.5% and 19% for predicting no change", "least_change_taken_as_resolved": "7%"}, "dielectric constant κ": {"bar": "missed, with an error in a change of 37% (45% among films), against a bar of 15% and 90% for predicting no change", "least_change_taken_as_resolved": "57%"}, "mean bond length": {"bar": "missed, with an error in a change of 2.7% among films, against a bar of 2% and 22% for predicting no change", "least_change_taken_as_resolved": "4%"}, "mean coordination number": {"bar": "missed, with an error in a change of 13% (15% among films), against a bar of 10% and 69% for predicting no change", "least_change_taken_as_resolved": "17%"}}}, "atoms_in_the_cell": {"In": 6, "O": 60, "Sn": 19, "Zn": 13}, "density_g_per_cm3": 6.44, "youngs_modulus_gpa": 97.875, "mean_coordination": 5.211, "mean_bond_length_angstrom": 2.058, "formation_energy_ev_per_atom": -1.7, "static_dielectric_constant": 16.297, "refractive_index": 2.174, "bulk_modulus_gpa": 101.038, "shear_modulus_gpa": 36.56, "electronic_dielectric_constant": 4.413, "hse06_gap_between_levels_at_gamma_ev": 2.144, "failures": [], "structure_from_the_learned_potential": {"cubic_cell_side_angstrom": 10.707, "positions_angstrom": {"In": [[8.93, 5.393, 6.538], [3.674, 8.966, 7.249], [0.694, 10.486, 8.322], [3.577, 1.497, 0.796], [5.781, 4.327, 9.093], [0.784, 5.391, 4.447]], "O": [[10.693, 9.316, 4.282], [6.09, 10.259, 2.923], [1.092, 9.367, 1.492], [7.126, 3.53, 3.406], [5.922, 4.8, 7.038], [6.671, 8.431, 0.62], [9.749, 10.505, 9.827], [1.497, 6.868, 7.41], [10.48, 1.169, 7.012], [1.463, 3.971, 1.192], [1.375, 8.824, 9.537], [0.328, 4.105, 6.18], [7.385, 5.716, 5.012], [9.149, 9.755, 1.702], [3.173, 0.481, 4.096], [1.246, 6.392, 2.686], [3.919, 4.995, 2.168], [4.875, 7.282, 6.834], [2.584, 8.668, 3.669], [7.385, 1.128, 1.305], [9.185, 4.226, 10.599], [7.452, 0.32, 7.189], [3.12, 4.447, 7.653], [1.072, 3.118, 8.757], [4.571, 5.845, 9.937], [6.403, 3.574, 0.192], [7.174, 9.032, 8.927], [4.697, 4.302, 4.804], [9.065, 7.411, 2.91], [8.131, 0.492, 4.165], [10.139, 6.634, 5.396], [3.858, 10.057, 1.473], [5.222, 0.649, 10.353], [5.044, 9.582, 5.45], [8.259, 3.408, 6.363], [9.944, 5.626, 8.307], [4.446, 0.169, 7.585], [10.009, 2.065, 1.053], [7.727, 1.98, 9.081], [9.631, 7.453, 10.621], [7.751, 8.695, 5.361], [5.035, 2.55, 8.192], [4.814, 2.303, 2.359], [0.222, 1.337, 4.016], [2.739, 6.126, 4.98], [4.16, 8.66, 9.395], [5.016, 7.556, 3.539], [3.135, 7.207, 1.023], [1.36, 5.73, 9.848], [1.786, 3.409, 4.051], [3.524, 3.307, 10.324], [5.834, 1.758, 5.081], [1.682, 1.195, 1.852], [7.24, 5.703, 1.671], [7.109, 6.147, 9.192], [10.038, 8.697, 7.684], [2.308, 0.736, 9.6], [1.809, 9.603, 6.695], [9.95, 4.315, 3.335], [2.598, 1.944, 6.582]], "Sn": [[1.181, 4.92, 7.862], [2.764, 8.986, 0.198], [4.122, 5.5, 6.318], [0.179, 7.336, 8.971], [8.47, 9.142, 10.593], [1.442, 10.387, 3.353], [6.049, 0.828, 8.589], [3.015, 2.358, 8.539], [6.649, 1.531, 3.109], [2.943, 5.188, 0.328], [6.517, 3.698, 5.415], [0.501, 2.813, 2.517], [3.202, 6.77, 3.068], [4.371, 9.555, 3.562], [5.785, 7.536, 9.68], [0.862, 2.216, 5.7], [8.142, 2.582, 0.22], [8.358, 5.548, 3.244], [8.773, 9.327, 3.664]], "Zn": [[8.742, 1.834, 7.414], [5.792, 4.378, 1.827], [8.238, 9.175, 7.278], [6.734, 10.604, 5.471], [4.094, 0.952, 5.799], [6.1, 7.622, 5.228], [0.513, 8.223, 6.008], [5.937, 10.208, 0.964], [0.045, 7.708, 1.929], [0.276, 3.727, 10.406], [3.636, 3.354, 3.488], [8.272, 5.872, 0.0], [10.663, 0.228, 0.799]]}}, "structure_relaxed_by_dft": {"cubic_cell_side_angstrom": 10.702, "positions_angstrom": {"In": [[8.898, 5.406, 6.556], [3.665, 8.958, 7.239], [0.689, 10.484, 8.313], [3.574, 1.49, 0.794], [5.804, 4.317, 9.082], [0.778, 5.39, 4.458]], "O": [[10.684, 9.321, 4.287], [6.091, 10.246, 2.927], [1.094, 9.361, 1.49], [7.123, 3.528, 3.395], [5.925, 4.795, 7.031], [6.67, 8.408, 0.62], [9.747, 10.519, 9.823], [1.493, 6.862, 7.401], [10.473, 1.163, 6.999], [1.469, 3.973, 1.196], [1.372, 8.82, 9.528], [0.32, 4.098, 6.184], [7.365, 5.727, 5.002], [9.148, 9.768, 1.7], [3.166, 0.479, 4.101], [1.234, 6.39, 2.694], [3.917, 4.987, 2.173], [4.879, 7.274, 6.847], [2.58, 8.66, 3.674], [7.386, 1.122, 1.299], [9.18, 4.233, 10.59], [7.453, 0.332, 7.175], [3.115, 4.441, 7.646], [1.076, 3.108, 8.753], [4.588, 5.832, 9.936], [6.408, 3.585, 0.197], [7.153, 9.064, 8.926], [4.693, 4.305, 4.796], [9.053, 7.419, 2.899], [8.132, 0.501, 4.164], [10.11, 6.627, 5.397], [3.858, 10.04, 1.476], [5.225, 0.649, 10.355], [5.034, 9.574, 5.454], [8.257, 3.414, 6.347], [9.934, 5.623, 8.312], [4.442, 0.16, 7.597], [10.002, 2.074, 1.062], [7.728, 1.993, 9.078], [9.63, 7.463, 10.62], [7.749, 8.697, 5.358], [5.044, 2.541, 8.186], [4.811, 2.284, 2.36], [0.216, 1.335, 4.01], [2.735, 6.123, 4.982], [4.148, 8.643, 9.39], [5.012, 7.549, 3.537], [3.126, 7.197, 1.023], [1.366, 5.725, 9.842], [1.788, 3.409, 4.057], [3.526, 3.301, 10.32], [5.827, 1.757, 5.074], [1.685, 1.195, 1.852], [7.24, 5.709, 1.669], [7.129, 6.162, 9.155], [10.028, 8.687, 7.689], [2.303, 0.734, 9.6], [1.803, 9.607, 6.685], [9.945, 4.312, 3.331], [2.597, 1.94, 6.58]], "Sn": [[1.175, 4.912, 7.862], [2.759, 8.975, 0.197], [4.12, 5.497, 6.318], [0.182, 7.329, 8.968], [8.466, 9.157, 10.593], [1.44, 10.38, 3.352], [6.058, 0.811, 8.588], [3.023, 2.352, 8.535], [6.651, 1.525, 3.105], [2.951, 5.182, 0.33], [6.511, 3.694, 5.402], [0.509, 2.815, 2.518], [3.196, 6.764, 3.069], [4.367, 9.548, 3.568], [5.784, 7.531, 9.661], [0.863, 2.214, 5.694], [8.143, 2.586, 0.224], [8.36, 5.556, 3.241], [8.768, 9.332, 3.66]], "Zn": [[8.741, 1.842, 7.405], [5.787, 4.375, 1.837], [8.239, 9.183, 7.272], [6.729, 10.591, 5.471], [4.099, 0.944, 5.805], [6.113, 7.597, 5.218], [0.504, 8.219, 5.997], [5.923, 10.185, 0.966], [0.043, 7.701, 1.914], [0.277, 3.731, 10.402], [3.639, 3.331, 3.494], [8.276, 5.886, 10.702], [10.675, 0.242, 0.794]]}}, "run_times": ["r²SCAN response to a field in our DFT code, 4 runs (98 to 100 atoms): 27 to 29 s each on one H100."]}